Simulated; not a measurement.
{"title": "Selective deposition: the packing of a layer of Hacac [acetylacetone (enol)] on bare W(110)", "series": [{"series": "Selective deposition: a layer of Hacac [acetylacetone (enol)] on each surface", "what_changes": "the surface"}, {"series": "Selective deposition: a layer of each inhibitor on bare W(110)", "what_changes": "the inhibitor"}], "layer": "a layer of C₅H₇O₂ from Hacac, held by C–W and O–W bonds", "equation": "Hacac → C₅H₇O₂* + ½ H₂", "notation": "A star marks what is bound to the surface.", "method": {"slab": "The slab was cut from the bulk crystal, with 4 atomic layers. The lowest 2 are held at the bulk's places. Its pattern was then repeated in a wider cell. For this record DFT relaxed all but the 42 held atoms of the slab's 84 (W₈₄), in a periodic cell of 12.94 by 12.94 Å at 118° (1.48 nm²) that is 25 Å high.", "dft": "Plane-wave PAW DFT, with a cutoff of 540 eV (around which the plane waves fade out), a 2×2 mesh of k-points shifted from Γ by 0.5 and 0.5 of a step, Gaussian smearing of 0.2 eV and a dipole correction. Each gas is one molecule in a box, at the same cutoff. Structures were converged on r²SCAN+rVV10's own forces, nearly always to 0.04 eV/Å, and to 0.1 unless a doubt says otherwise, by our optimiser, in which a learned potential only chooses the next point. Each energy is then a single point with a search for lower electronic states, magnetic ones included. The values in optB88-vdW, rev-vdW-DF2 and RPBE are such single points on r²SCAN+rVV10's structures, and not those methods' own minima or saddles. RPBE has no dispersion term, so can put a state that dispersion binds, as it does a large adsorbed molecule, far too high.", "form": "Its form is the product of a first reaction on the clean face: scission of its O–H bond. Our rule on r²SCAN+rVV10's rates picked it as the likeliest to last, of the forms that were calculated. The hydrogen that it leaves on the face is taken to go as H₂, with no barrier calculated. The fragment may well go on to lose more, which this layer leaves out.", "search": "Molecules were added one at a time, from 501 starts in all, which the potential PET-MAD (PET-MAD-S 1.6, learned from r²SCAN without spin), with D3(BJ) added, relaxed and ranked. The molecules could change their sites, and evenly spaced starts were tried too. The best were also annealed from 450 K with a second learned potential. At each listed coverage DFT took a few steps from the best few of each search, and relaxed the lowest. A lower packing may exist.", "lower_forms": "In r²SCAN+rVV10, a start from the packing of an inhibitor with other tails found the cell with 2 molecules 0.20 eV lower. DFT relaxed each such form, in which molecules or protons have moved, and perhaps some of the face's own atoms and bonds. The energies below are the lowest forms', but the structures, their other properties and the run times are the first search's."}, "known_errors": ["This method's transition states missed our check against measurements: r²SCAN+rVV10 put 18 of 19, mostly of small molecules on silicon and metals, lower against the gas than experiments do, and was off by 0.38 eV on average (76% of their mean size, or 3.7 decades in a rate at 250 °C), and rev-vdW-DF2 by 0.30 eV (59%). A second check judged r²SCAN+rVV10's mean errors by pass marks that we fixed beforehand. Its measurements are mostly of small molecules, and its desorptions mostly of weakly bound ones, near 200 K. The 55 free-energy barriers to desorption from metals were 22% off, mostly too high, which passes, but is no better than guessing one value for all (rev-vdW-DF2 was 30% off, mostly too low, and misses). Without Au and Ag r²SCAN+rVV10's error is 32%, which would miss. The 31 on bare oxides and graphite were 18% off, which passes (rev-vdW-DF2 was 29% off, and misses). The 20 prefactors of desorption were 1.5 decades off, mostly too high, which only just passes, but is no better than guessing one value for all. The 16 free-energy barriers to a first reaction on metals were 26% off, mostly too low, which misses (rev-vdW-DF2 was 26% off, mostly too low, and misses). The 14 free-energy barriers to a layer's decomposition on metals were 51% off, mostly too high, which misses, and is no better than guessing one value for all (rev-vdW-DF2 was 50% off, and misses). The worst was four times too high, in a perfect layer that left its fragments no free site, and 3 more layers gave no value. The 10 chances that a precursor reacts at a collision were 4.2 decades off, too high in 8, which misses, and is no better than guessing one value for all (rev-vdW-DF2 was 4.0 decades off, too high in 8, and misses). About half of those references are our estimates from the dose that saturates a face, whereas the calculation is for its best site. The 12 chances that H₂ or CH₄ reacts at a collision with a metal were 1.6 decades off, too high in 12, which passes (rev-vdW-DF2 was 1.0 decades off, too high in 10, and passes). The 43 full layers' densities were 27% off, which misses. On metals the outcome was right for 42 of 43 molecules that react on heating, and 18 of 27 that leave whole, which misses. Another 5 of its slowest cases hadn't ended. No rate was checked for a precursor of Mo, Ru or Hf, on a native oxide, or for any precursor on a layer.", "Of 30 random early layers that were searched again, twice as hard and from another seed, 28 (nine on conductors) were compared in r²SCAN+rVV10, as the other two had since been given another form. The full layer's count changed in 10 (36%), by one molecule in seven and by two in three, so its density is rough. At the same coverage the mean energy of adding moved by 0.05 eV on average (4% of its mean size), either way. The first molecule's moved by over 0.1 eV in five, and by 0.69 eV (32%) at most.", "Every molecule takes one form, that of the first on the clean face, and counts only if it lies about as close to the face as that. Later reactions, such as further bonds to the face or cross-links, are left out, as are the barriers to adding each molecule. The cell holds a whole number of molecules, so the density comes in steps of 0.67 per nm². A real layer has disorder and gaps that so small a cell can't show.", "Energies are electronic ones, extrapolated to no smearing, with no zero-point, thermal or entropy terms and no spin–orbit coupling. They hold for this slab and coverage, and the slab's size wasn't varied for this case.", "These are calculated steps on ideal slabs, and no forecast of whether or where a film grows, even where the methods agree. A rule that we built on such steps called 22 of 50 published cases of selective deposition rightly (44%), where always saying “no selectivity” gets 25."], "doubts": ["Some of these results are doubtful; see the notes after them."], "coverages": {"about": "An energy of adding is the equation's, for each molecule that was added since the row before, and is negative where that is favourable. Heights are those of each molecule's top atom above the clean face's four highest heavy atoms. The hidden share and the widest opening (a circle's diameter) are of the molecules' van der Waals spheres, seen from straight above. The spacing is the mean distance to the nearest molecule's foot. Charges are Bader's, for each molecule's largest fragment. All but the energies are r²SCAN+rVV10's.", "in_order": [{"molecules": 0, "per_nm2": 0.0, "dipole_e_Å": 0.07, "work_function_eV": 4.96}, {"molecules": 1, "per_nm2": 0.7, "bonds_to_the_face": {"C–W": {"for_each_molecule": 4.0, "mean_Å": 2.35}, "O–W": {"for_each_molecule": 4.0, "mean_Å": 2.12}}, "heights_Å": [4.1], "spacing_Å": 12.9, "hidden_share": 0.25, "widest_opening_Å": 7.8, "charge_e": -1.84, "dipole_e_Å": 0.54, "work_function_eV": 4.38}, {"molecules": 2, "per_nm2": 1.3, "bonds_to_the_face": {"C–W": {"for_each_molecule": 4.0, "mean_Å": 2.35}, "O–W": {"for_each_molecule": 4.0, "mean_Å": 2.12}}, "heights_Å": [4.1, 4.1], "spacing_Å": 5.9, "hidden_share": 0.48, "widest_opening_Å": 5.8, "charge_e": -1.87, "dipole_e_Å": 0.91, "work_function_eV": 3.93}, {"molecules": 3, "per_nm2": 2.0, "bonds_to_the_face": {"C–W": {"for_each_molecule": 4.0, "mean_Å": 2.34}, "O–W": {"for_each_molecule": 4.0, "mean_Å": 2.12}}, "heights_Å": [4.1, 4.1, 4.1], "spacing_Å": 5.6, "hidden_share": 0.72, "widest_opening_Å": 3.7, "charge_e": -1.92, "dipole_e_Å": 1.15, "work_function_eV": 3.64}, {"molecules": 4, "per_nm2": 2.7, "is": "the full layer", "bonds_to_the_face": {"C–W": {"for_each_molecule": 4.0, "mean_Å": 2.34}, "O–W": {"for_each_molecule": 4.5, "mean_Å": 2.16}}, "heights_Å": [4.0, 4.1, 4.1, 4.2], "spacing_Å": 5.4, "hidden_share": 0.91, "widest_opening_Å": 1.3, "charge_e": -1.91, "dipole_e_Å": 1.35, "work_function_eV": 3.41}, {"molecules": 5, "per_nm2": 3.4, "is": "one more than the full layer", "bonds_to_the_face": {"C–W": {"for_each_molecule": 3.2, "mean_Å": 2.37}, "O–W": {"for_each_molecule": 3.2, "mean_Å": 2.13}}, "heights_Å": [4.1, 4.1, 4.6, 4.9, 5.5], "spacing_Å": 4.6, "hidden_share": 0.98, "widest_opening_Å": 0.8, "charge_e": -1.56, "dipole_e_Å": 1.78, "work_function_eV": 2.88}]}, "full_layer": {"criterion": "By our own criterion the layer is full once further molecules would each gain over 2.0 eV less than the first, on average. That is, roughly and within bounds of our own, how much more weakly a molecule could bind and still be taken up and stay at 200 °C.", "molecules": 4, "per_nm2": 2.7, "count_by_each_method_among_the_listed_coverages": {"r²SCAN+rVV10": 4, "rev-vdW-DF2": 4, "optB88-vdW": 4, "RPBE": 4}}, "values": [{"quantity": "the energy of adding the first molecule", "eV": {"r²SCAN+rVV10": -3.42, "rev-vdW-DF2": -3.03, "optB88-vdW": -3.04, "RPBE": -1.22}, "agreement": "The slab's 3 methods with dispersion agree on the sign, and span 0.39 eV, or 11% of r²SCAN+rVV10's value. RPBE, without dispersion, has the same sign as r²SCAN+rVV10."}, {"quantity": "the mean energy of adding a molecule, up to the full layer", "eV": {"r²SCAN+rVV10": -3.26, "rev-vdW-DF2": -2.88, "optB88-vdW": -2.9, "RPBE": -0.8}, "agreement": "The slab's 3 methods with dispersion agree on the sign, and span 0.38 eV, or 12% of r²SCAN+rVV10's value. RPBE, without dispersion, has the same sign as r²SCAN+rVV10."}], "notes": ["On a 3×3 mesh of k-points, r²SCAN+rVV10 moves the first molecule's energy by -0.07 eV (2%).", "On a 3×3 mesh of k-points, r²SCAN+rVV10 moves the full layer's mean energy by -0.01 eV (0%)."], "structure": {"about": "The full layer as r²SCAN+rVV10 relaxed it, in Å, without the hydrogens on carbon. The vacuum lies along +z.", "cell_in_the_plane": [[12.94, 0.0], [-5.99, 11.47]], "molecules": ["C 0.86 0.44 16.00; C 1.04 -0.38 14.75; O 2.38 -0.30 14.27; C 0.46 -1.72 14.79; C 1.06 -3.04 14.65; C 0.69 -4.10 15.65; O 2.45 -3.04 14.31", "C 10.79 5.21 15.85; C 10.94 4.27 14.69; O 12.32 4.19 14.28; C 10.23 3.00 14.74; C 10.69 1.63 14.73; C 10.33 0.67 15.81; O 11.99 1.49 14.15", "C 2.97 7.48 15.80; C 3.16 6.55 14.63; O 4.54 6.39 14.34; C 2.36 5.31 14.62; C 2.84 3.93 14.77; C 2.67 3.26 16.09; O 4.12 3.73 14.16", "C 6.08 2.74 15.94; C 6.15 1.89 14.70; O 7.50 1.90 14.25; C 5.51 0.57 14.75; C 6.09 -0.77 14.65; C 5.70 -1.78 15.69; O 7.48 -0.82 14.32"], "atoms_of_the_face_that_they_are_bonded_to": "W 2.27 3.78 12.72; W 2.06 6.57 12.64; W -0.81 10.89 12.65; W 4.98 2.10 12.81; W 4.92 4.95 12.72; W 4.67 7.62 12.68; W 1.89 9.28 12.67; W 7.86 0.51 12.71; W 7.56 3.26 12.63; W 10.21 1.60 12.66; W 9.98 4.36 12.68; W -3.10 7.09 12.68; W 7.05 8.69 12.66; W -0.04 -0.09 12.83; W -0.13 2.77 12.73; W -0.39 5.47 12.62; W -3.16 9.79 12.73; W 2.52 1.03 12.62"}, "notes_on_the_results": {"doubts": ["By r²SCAN+rVV10 at 250 °C a lone molecule is about 10^8 times likelier to begin with another reaction (scission of one of its C–H bonds). So this form may be reached only by further steps, which weren't calculated."]}, "run_times": ["search for a layer's packing with the learned potential PET-MAD and D3(BJ), 7 runs (98 to 182 atoms): 227 to 996 s each on 32 vCPUs (AMD EPYC, Intel Xeon).", "r²SCAN+rVV10 relaxation, with the learned potential PET-MAD choosing the steps, 3 runs (84 to 126 atoms): 116 to 290 s each on 16 vCPUs (AMD EPYC).", "r²SCAN+rVV10 single point, with a search for lower electronic states, 11 runs (84 to 168 atoms): 861 to 1,722 s each on 16 vCPUs (AMD EPYC).", "anneals by molecular dynamics, and relaxations with a learned potential, and not DFT, 6 runs (98 to 168 atoms): 34 to 252 s each on one shared H100.", "r²SCAN+rVV10 start of a relaxation, with the learned potential PET-MAD choosing the steps, 29 runs (98 to 168 atoms): 167 to 592 s each on 16 vCPUs (AMD EPYC, Intel Xeon).", "r²SCAN+rVV10 relaxation of a molecule in the DFT code, with the learned potential PET-MAD choosing the steps, 2 runs (2 to 15 atoms): 11 to 35 s each on 8 vCPUs (AMD EPYC).", "r²SCAN+rVV10 single point of a molecule in the DFT code, with a search for lower electronic states, 2 runs (2 to 15 atoms): 20 to 32 s each on 8 vCPUs (AMD EPYC).", "search for a layer's weakest molecule with the learned potential PET-MAD and D3(BJ) (140 atoms): 42 s on 16 vCPUs (AMD EPYC).", "rev-vdW-DF2 single point, with a search for lower electronic states, 7 runs (84 to 154 atoms): 416 to 555 s each on 16 vCPUs (AMD EPYC).", "optB88-vdW single point, with a search for lower electronic states, 7 runs (84 to 154 atoms): 382 to 550 s each on 16 vCPUs (AMD EPYC).", "RPBE single point, with a search for lower electronic states, 7 runs (84 to 154 atoms): 356 to 587 s each on 16 vCPUs (AMD EPYC).", "rev-vdW-DF2 single point of a molecule in the DFT code, with a search for lower electronic states, 2 runs (2 to 15 atoms): 18 to 20 s each on 8 vCPUs (AMD EPYC).", "optB88-vdW single point of a molecule in the DFT code, with a search for lower electronic states, 2 runs (2 to 15 atoms): 16 to 18 s each on 8 vCPUs (AMD EPYC).", "RPBE single point of a molecule in the DFT code, with a search for lower electronic states, 2 runs (2 to 15 atoms): 9 to 12 s each on 8 vCPUs (AMD EPYC).", "r²SCAN+rVV10 single point, with a search for lower electronic states (140 atoms): 778 s on 32 vCPUs (AMD EPYC)."]}